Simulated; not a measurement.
{"formula": "RbMg4AsP2", "space_group": "P4/mmm", "property": "relaxed structure and formation energy", "method": {"name": "r²SCAN+rVV10", "program": "dft"}, "notes": ["A learned potential took the relaxation's first steps, and DFT finished it. No distortion of lower symmetry was looked for, except any that an order of spins or orbitals brings, so the crystal may be unstable against one.", "The hull is built from a list of measured and predicted phases of these elements, in the same method. Most of those were relaxed by a learned potential and then loosely by DFT, which in a few left the potential's cell as it was.", "The formation energy is relative to bcc Rb, hcp Mg, grey As and black P (measured enthalpies usually start from red P or else from white P, which lies higher).", "Our list of phases has no other structure of this formula, so none was compared.", "The gap in r²SCAN+rVV10 is typically 20 to 30% too narrow, by our tests."], "structure": {"cell": {"a": 4.376, "c": 10.302}, "sites": [["Rb", "1a", 0, 0, 0], ["Mg", "4i", 0, 0.5, 0.3365], ["As", "1b", 0, 0, 0.5], ["P", "2h", 0.5, 0.5, 0.2148]], "relaxed_in": "r²SCAN+rVV10", "before_relaxation": {"source": "a calculated one from the Alexandria database", "space_group": "P4/mmm", "cell": {"a": 4.413, "c": 10.508}, "sites": [["Rb", "1a", 0, 0, 0], ["Mg", "4i", 0, 0.5, 0.3378], ["As", "1b", 0, 0, 0.5], ["P", "2h", 0.5, 0.5, 0.2168]]}}, "values": {"formation_energy_eV_per_atom": -0.784, "energy_above_hull_meV_per_atom": 37, "cohesive_energy_eV_per_atom": 3.07, "band_gap_eV": 1.44, "gap_is_direct": false, "least_direct_gap_eV": 1.8, "density_g_per_cm3": 2.69, "volume_Å3_per_atom": 24.66, "magnetic_order": "none", "dimensions_of_bonding": 3, "is_polar": false, "nearest_neighbours_Å": {"Mg–P": 2.52, "Mg–As": 2.76, "Rb–P": 3.8}, "neighbours": {"Rb": "8 P at 3.80 Å [RbP₈ cube]", "Mg": "2 P at 2.52 Å and 2 As at 2.76 Å [MgP₂As₂ tetrahedron, angles 105 to 120°]", "As": "8 Mg at 2.76 Å", "P": "4 Mg at 2.52 Å and 4 Rb at 3.80 Å"}, "shortest_distances_of_other_pairs_Å": {"Mg–Mg": 3.09}, "lowest_mixture_of_other_formulas": [{"formula": "Mg3P2", "space_group": "Ia-3", "share_of_atoms": 0.625, "formation_energy_eV_per_atom": -0.811, "structure_is_from": "the Materials Project"}, {"formula": "RbMgAs", "space_group": "P4/nmm", "share_of_atoms": 0.375, "formation_energy_eV_per_atom": -0.837, "structure_is_by_analogy": true}], "energy_above_that_mixture_meV_per_atom": 37}, "notes_on_the_results": {"notes": ["Through its 2 As and 2 P, Mg shares edges with 5 Mg, and corners with 10 Mg (Mg–P/As–Mg 105 to 180°). That count leaves out Rb.", "No moments survive from a start with parallel spins.", "The band gap is indirect, from a point near k = (0.12, 0.12, 0) to M. The least direct gap lies at Γ. Here k is in the reciprocal axes of the conventional cell."], "on_the_method": {"known_error": "On compounds with a large volume per atom in our tests, it missed measured formation enthalpies by 0.06 eV per atom and volumes by 1.7% on average. Its competing phases and elements may have used any of our builds. Put on one zero, their energies agreed within 0.13 meV per atom in nine of ten, but about one magnetic run in fifty ended in another state."}}, "run_times": {"relaxation_and_ground_state": ["The learned potential PET-MAD, first guess at the structure, which DFT may not use (8 atoms): 12 s on 4 vCPUs (AMD EPYC).", "r²SCAN+rVV10 single point (8 atoms, 64 k-points, spin-polarised): 11 s on 4 vCPUs (Intel Xeon).", "r²SCAN+rVV10 relaxation (8 atoms, 64 k-points, 6 steps): 14 s on 4 vCPUs (Intel Xeon).", "r²SCAN+rVV10 relaxation (8 atoms, 196 k-points, 2 steps): 6 s on 16 vCPUs (Intel Xeon).", "r²SCAN+rVV10 single point with band energies, 2 runs (8 atoms, 64 k-points): 12 s (bands at 24 k-points) and 32 s (bands at 42 k-points) on 4 vCPUs (Intel Xeon).", "Together these used 7.0 vCPU-minutes."]}}